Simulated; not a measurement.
{"formula": "Y3Pd3Zn8", "space_group": "Immm", "property": "plasma frequency and Fermi velocity", "method": {"name": "r²SCAN", "program": "The DFT code and BoltzTraP2 26.3.1", "known_error": "In our tests on 28 metals, its plasma frequencies missed the measured ones by 13% in the median and were mostly too high, most of all in the magnets Fe and FeSn, at 1.7 and 2.6 times the measured."}, "notes": ["BoltzTraP2 interpolated the bands from 2493 irreducible k-points. The sums over the Fermi surface are at 300 K, without spin–orbit coupling. The plasma frequency is Drude's, unscreened. All electrons are taken to have one mean free path λ, which isn't calculated. Correlations that make electrons heavier are left out."], "structure": {"cell": {"a": 4.189, "b": 9.094, "c": 12.888}, "sites": [["Y", "2a", 0, 0, 0], ["Y", "4i", 0, 0, 0.3246], ["Pd", "2d", 0.5, 0, 0.5], ["Pd", "4h", 0, 0.232, 0.5], ["Zn", "8l", 0, 0.2751, 0.1253], ["Zn", "8l", 0, 0.3608, 0.32]], "relaxed_in": "r²SCAN", "starting_structure": "a calculated one from the Alexandria database"}, "values": {"plasma_frequency_eV": 4.05, "rms_fermi_velocity_1e5_m_per_s": 5.17, "resistivity_times_mean_free_path_1e-16_ohm_m2": 16.5, "lowest_plasma_frequency_eV": 3.15, "highest_plasma_frequency_eV": 5.38, "resistivity_times_mean_free_path_along_best_axis_1e-16_ohm_m2": 9.65, "resistivity_times_mean_free_path_along_worst_axis_1e-16_ohm_m2": 26.3}, "ground_state": {"method": "r²SCAN", "program": "dft", "energy_above_hull_meV_per_atom": 30, "magnetic_order": "none"}, "notes_on_the_results": {"notes": ["The plasma frequency is 5.38 eV along a, 3.23 along b and 3.15 along c, with a root mean square of 4.05. On their own k-mesh, these sums have 0.41 states per eV and atom at the Fermi level.", "The resistivity times λ is 9.65 × 10⁻¹⁶ Ω m² along a, 24.6 along b and 26.3 along c, with a harmonic mean of 16.5."]}, "run_times": {"this_property": ["r²SCAN single point with band energies, 10 runs (14 atoms, 225 k-points): from 12 s (bands at 60 k-points) to 63 s (bands at 1,246 k-points) on 16 vCPUs (AMD EPYC), summing to 6.0 min.", "BoltzTraP2, band interpolation and Boltzmann transport, 5 runs (14 atoms, 8 bands): from 3 s (60 irreducible k-points) to 32 s (2,493 irreducible k-points) on 4 vCPUs (Intel Xeon), summing to 49 s.", "Together these used 99 vCPU-minutes."]}}